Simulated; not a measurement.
{"formula": "ZrMn6Ge6", "space_group": "P6/mmm", "property": "dilute substitutional solute", "of": {"solute": "Hf"}, "method": {"name": "r²SCAN supercell, relaxed in a fixed cell and corrected for its strain", "program": "dft", "known_error": "In pure non-magnetic metals, plain r²SCAN missed 22 measured heats of solution by 0.13 eV on average and up to 0.5, 32 changes of volume by 0.6 Å³ and up to 3.8, with transition metals' the worst, and 18 bindings with a vacancy by 0.07 eV and up to 0.2, and all three heats at saturation were 0.3 to 0.7 eV too high; no compound was checked; no magnet was checked in this functional."}, "notes": ["One atom of Hf took the place of one of Zr or Ge or Mn in an antiferromagnetic supercell of 104 atoms that repeats every 10.2 Å, and the atoms were relaxed in the fixed cell. Each of five unlike sites was calculated.", "An element's sites are numbered in the order in which the structure lists them.", "The remaining notes are on the crystal's structure and ground state.", "r²SCAN can give a metal moments that are too large, or that the real one lacks, and can choose the wrong order."], "structure": {"cell": {"a": 5.104, "c": 8.147}, "sites": [["Zr", "1a", 0, 0, 0], ["Mn", "6i", 0.5, 0, 0.2499], ["Ge", "2c", "1/3", "2/3", 0], ["Ge", "2d", "1/3", "2/3", 0.5], ["Ge", "2e", 0, 0, 0.3393]], "relaxed_in": "r²SCAN", "starting_structure": "a measured one from the Crystallography Open Database"}, "values": {"replaces": "Zr", "heat_of_solution_from_its_element_eV": -1.55, "chemical_potential_of_the_replaced_atom_for_that_heat_from_its_element_eV": -1.88, "heat_of_solution_at_saturation_eV": 0.04, "change_of_volume_Å3_per_solute_atom": -1.2}, "ground_state": {"method": "r²SCAN", "program": "dft", "energy_above_hull_meV_per_atom": 4, "magnetic_order": "antiferromagnetic"}, "notes_on_the_results": {"notes": ["Its heat of solution on Zr is −1.55 eV, counted from hcp Hf (space group P6_3/mmc), so dissolving it gives off heat. That is for the growth of the host that favours the solute most, with a chemical potential, counted from the element at 0 K, of −1.88 eV for Zr, in equilibrium with elemental Ge and solid ZrGe₂ from the Materials Project. The heat would be −0.02 eV on Ge3, 0.35 eV on Mn, 0.60 eV on Ge2 and 1.99 eV on Ge1, in the growth that favours each. At saturation the heat on Zr is 0.04 eV, with chemical potentials, counted from the elements at 0 K, of −1.59 eV for Hf and −1.88 eV for Zr, in equilibrium with elemental Ge, solid Mn₅Ge₃ from the Materials Project, solid ZrGe₂ from the Materials Project and solid HfMnGe from the Materials Project. The higher the heat at saturation, the less dissolves.", "With the Hf on Zr, relaxing moves the nearest atoms: 8 Ge by under 0.01 Å; 12 Mn by 0.01 Å inwards. The Hf stays on the site, and as nearest neighbours has 8 Ge at 2.76 to 2.94 Å and 12 Mn at 3.26 Å. By the cell's stress and the host's bulk modulus, each atom of Hf would shrink the crystal by 1.2 Å³, or 8% of a mean atom's volume. The Hf has next to no moment.", "On Ge3 the Hf would change the volume by +8.0 Å³, has a moment of 0.17 μB, and has 7 Ge at 2.58 to 3.05 Å, 6 Mn at 2.86 Å and 1 Zr at 3.05 Å. On Mn it would change the volume by +14.6 Å³, has a moment of 0.23 μB, and has 4 Mn at 2.59 Å and 6 Ge at 2.64 to 2.77 Å. On Ge2 it would change the volume by +7.7 Å³, has a moment of 0.22 μB, and has 6 Mn at 2.62 Å and 3 Ge at 2.87 Å. On Ge1 it would change the volume by +11.6 Å³, has next to no moment, and has 6 Mn at 2.62 Å, 3 Ge at 2.82 Å and 3 Zr at 3.04 Å.", "No site between the atoms was calculated. Each cell was relaxed again after the Hf had been pushed 0.3 Å off its place, so that no symmetry could hold it. That gained no more than 0.02 eV. A lower form may still have been missed. Zero-point motion and the entropy of vibrations are left out."]}, "run_times": {"this_property": ["Choice of a supercell: 2 s on 16 vCPUs (AMD EPYC).", "r²SCAN single point, 7 runs (spin-polarised): from 44 s (26 atoms, 576 k-points) to 9.6 min (104 atoms, 144 k-points) on 16 vCPUs (AMD EPYC), summing to 31 min.", "r²SCAN single point (104 atoms, 144 k-points, spin-polarised): 8.9 min on 32 vCPUs (Intel Xeon).", "r²SCAN relaxation in a fixed cell, 15 runs (104 atoms, 18 k-points, spin-polarised): from 2.0 min (2 steps) to 11 min (7 steps) on 16 vCPUs, summing to 82 min.", "Together these used 35 vCPU-hours.", "Its runs, timed or not, include those on the perfect crystal, but not any shared ones behind its elements' energies and its competing phases."]}}